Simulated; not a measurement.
{"film": "amorphous In–Ga oxide (In:Ga = 1:1)", "defect": "an oxygen vacancy", "method": "Plane-wave PAW DFT in VASP 6.6.1, with the potentials In_d, Ga_d_GW, Zn, O and H, at 450 eV, in a periodic amorphous cell of about 72 metal atoms, made self-consistent at the one k-point (¼, ¼, ¼). Each run begins with a rough one in PBEsol, which in a charged cell gives a BRMIX warning, as it starts from neutral atoms. Every run is a single point at a structure that r²SCAN relaxed in our DFT code, in a cell that a learned potential had quenched. A defect's structure is a minimum from a search about one site. It needn't be the lowest there, nor its charge the stable one. The cell has one defect for about 100 O, and a uniform background cancels any charge. Its O are matched to the perfect film's by the least movement, which also names any vacant site, and a distance from the defect is from the nearest of that site and its H. The O K edge is the absorption of X-rays by one O's 1s electron, in the dipole approximation, as the mean of three polarisations. The cell is made self-consistent, without spin, with a whole 1s electron or half of one taken from that O and from the cell, in the meta-GGA r²SCAN or LAK. With that density held, the empty levels are found at four special k-points. A line's energy is its level, plus the cost in total energy of the whole hole in the same functional, plus one constant for each method, which puts crystalline ZnO's highest peak at 537.6 eV, the median of seven published spectra, which span 1.1 eV. Lines are Gaussians, 1 eV wide at half height, and there are no vibrations or excitations of a second electron. Everything is for 528 to 548 eV. The edge is where the cross-section first reaches 0.25 Mb, the mean energy is weighted by it, and a peak is a maximum that stands out by 3% of the highest. An initial-state shift is the depth of r²SCAN's 1s level with no hole, less the mean in the perfect cell. For that, the levels of the half of the atoms that lie furthest from the defect are aligned with the perfect cell's. The O is the hydroxyl's, or at a vacancy the one within 4 Å whose level the vacancy changes most, up or down. It's compared with the O at the same site of the perfect film. A film's spectrum would be the mean over all its O. The initial-state shifts aren't corrected for the charged defect's periodic images or background. In, Ga and Zn count as bonded to O within 2.65, 2.35 and 2.5 Å, and to H within 2.45, 2.2 and 2.25, and H to O within 1.3.", "film's_making": "The film is modelled by 8 cubic, periodic and stoichiometric cells of 180 atoms, with no surface and no hydrogen of their own. A learned potential cooled each from a melt, at 10 K/ps from 1,900 to 700 K, at no pressure. r²SCAN relaxed the cells to zero pressure, though a cube keeps a shear stress of about 1 GPa, and aged them: it put a vacancy (neutral, and +2) or a proton at each O, or a hydride beside each metal atom, relaxed, undid that and relaxed again, and kept any form that was over 0.04 eV lower with no O–O or metal–metal bond. A wider search can still find lower ones. A sputtered or ALD film isn't made so, and its structure may differ.", "known_errors": "At three sites in r²SCAN with a whole hole, a 3×3×3 mesh in place of the four k-points changed the cross-section by 1% on average, and moved the edge and peaks by at most 0.1 eV, though a faint peak can come or go. No larger cell was tried, and no second code has repeated a spectrum.", "lab_check": "Six measured peaks of crystalline β-Ga₂O₃, In₂O₃ and Mg(OH)₂ were compared with our nearest ones. On the scale that we had fixed beforehand, from the highest peaks of ZnO and MgO, r²SCAN's with a whole hole were 1.0 eV off on average, or 30% of the peaks' spacing, which misses our bar of 15%. That matched different peaks of MgO, so after seeing the spectra we set the scale here on ZnO alone. On it the miss is 0.5 eV (15%) with a whole hole in either functional, which is no fresh test. Half a hole does as well on the oxides, but gives no separate first peak in the hydroxide. The heights weren't checked, and we found no measured spectrum of a film like these or of a defect.", "series": "O K edges: oxygen vacancies in amorphous In–Ga oxide (In:Ga = 1:1)", "cell": {"name": "cell 7, site 74", "atoms_with_no_defect": "In36 Ga36 O108", "side_Å": 13.26, "film's_density_g/cm³": 6.02}, "charge": "+2", "metals_about_the_vacant_site_in_the_perfect_film": "In3Ga", "atoms_within_4_Å_of_the_defect_or_described_below,_by_their_numbers_in_this_cell,_xyz_in_Å": "the vacant site: 0.00 0.00 0.00; O 154: 1.16 -1.24 1.47; In 34: -0.73 2.26 -0.13; In 17: 0.24 -0.35 -2.50; O 172: -0.39 1.53 -2.04; Ga 69: 2.43 0.05 1.16; In 12: -1.83 -1.98 -0.07; O 117: 1.52 -1.68 -1.48; O 126: -1.45 -1.47 -2.03; O 116: -1.67 -1.30 1.99; O 145: 2.87 0.50 -0.51; O 77: -2.53 1.75 0.60; Ga 64: -0.04 -1.28 2.90; O 132: 1.30 2.90 -0.14; O 101: -0.32 2.63 2.10; O 177: 2.33 1.69 2.07; O 120: -0.26 -3.55 -0.18; O 106: -3.60 -0.77 -0.38; In 25: 1.41 -3.41 1.37", "about_this_form": ["This form is a minimum in r²SCAN, but not in HSE06. Relaxing it in HSE06 in our DFT code led to another structure, with a move of 0.6 Å and a formation energy about 0.1 eV lower. All values here, HSE06's included, are at r²SCAN's structure."], "O": "atom 172", "is": "the most changed O within 4 Å", "neighbours_(and_how_many_O_each_metal_has)": "In at 2.04 Å (5 O), In at 2.07 Å (5 O), In at 2.10 Å (5 O)", "from_the_defect_Å": 2.58, "in_the_perfect_film": "In at 2.03 Å (5 O), In at 2.04 Å (6 O), In at 2.10 Å (6 O)", "moved_from_there_Å": 0.23, "initial-state_shift_in_r²SCAN_eV": -0.07, "of_which_the_change_from_the_perfect_film_eV": 0.65, "absorption_in_the_perfect_film": {"cross-section_in_Mb_at_every_0.5_eV_from_528_eV": {"r²SCAN, whole hole": "0.00 0.00 0.00 0.00 0.01 0.04 0.10 0.20 0.36 0.63 0.85 0.92 0.85 0.71 0.67 0.67 0.59 0.54 0.61 0.71 0.73 0.73 0.84 0.82 0.65 0.50 0.41 0.37 0.34 0.31 0.31 0.33 0.32 0.31 0.31 0.34 0.40 0.42 0.41 0.43 0.48", "r²SCAN, half a hole": "0.00 0.00 0.00 0.01 0.04 0.08 0.13 0.22 0.36 0.52 0.72 0.96 0.95 0.85 0.80 0.73 0.63 0.60 0.70 0.81 0.79 0.87 1.01 1.03 0.88 0.70 0.60 0.52 0.43 0.39 0.39 0.38 0.37 0.36 0.37 0.41 0.43 0.42 0.44 0.49 0.54", "LAK, whole hole": "0.00 0.00 0.00 0.00 0.01 0.04 0.10 0.20 0.38 0.64 0.86 0.95 0.90 0.75 0.67 0.64 0.55 0.51 0.59 0.67 0.67 0.69 0.78 0.75 0.61 0.49 0.41 0.37 0.34 0.30 0.31 0.33 0.32 0.31 0.31 0.35 0.41 0.41 0.40 0.43 0.46"}, "peaks_in_eV_(and_Mb)": {"r²SCAN, whole hole": "533.5 (0.92), 539.2 (0.86)", "r²SCAN, half a hole": "533.7 (0.99), 539.3 (1.04)", "LAK, whole hole": "533.5 (0.95), 539.1 (0.79)"}, "edge_eV": {"r²SCAN, whole hole": 531.7, "r²SCAN, half a hole": 531.63, "LAK, whole hole": 531.67}, "mean_energy_eV": {"r²SCAN, whole hole": 538.57, "r²SCAN, half a hole": 538.77, "LAK, whole hole": 538.54}}, "absorption_with_the_defect": {"cross-section_in_Mb_at_every_0.5_eV_from_528_eV": {"r²SCAN, whole hole": "0.00 0.00 0.00 0.00 0.01 0.04 0.14 0.34 0.56 0.80 0.97 0.87 0.75 0.66 0.63 0.67 0.69 0.58 0.51 0.55 0.63 0.69 0.78 0.75 0.60 0.47 0.39 0.34 0.31 0.29 0.29 0.30 0.29 0.29 0.33 0.37 0.42 0.46 0.47 0.45 0.45", "r²SCAN, half a hole": "0.00 0.00 0.00 0.00 0.02 0.08 0.20 0.35 0.52 0.73 0.85 0.92 0.92 0.81 0.80 0.83 0.75 0.64 0.61 0.66 0.73 0.86 0.98 0.92 0.75 0.62 0.52 0.45 0.41 0.38 0.37 0.33 0.32 0.34 0.38 0.43 0.48 0.51 0.48 0.46 0.50", "LAK, whole hole": "0.00 0.00 0.00 0.00 0.02 0.07 0.19 0.38 0.57 0.81 0.93 0.83 0.76 0.70 0.66 0.67 0.65 0.53 0.48 0.54 0.60 0.66 0.73 0.68 0.53 0.43 0.38 0.34 0.31 0.29 0.29 0.29 0.29 0.30 0.35 0.39 0.44 0.47 0.46 0.44 0.45"}, "peaks_in_eV_(and_Mb)": {"r²SCAN, whole hole": "533.0 (0.97), 535.8 (0.70), 539.2 (0.79), 546.8 (0.47)", "r²SCAN, half a hole": "533.8 (0.94), 535.4 (0.83), 539.1 (0.98), 546.4 (0.51)", "LAK, whole hole": "532.9 (0.93), 539.1 (0.73), 546.6 (0.47)"}, "edge_eV": {"r²SCAN, whole hole": 531.29, "r²SCAN, half a hole": 531.17, "LAK, whole hole": 531.16}, "mean_energy_eV": {"r²SCAN, whole hole": 538.42, "r²SCAN, half a hole": 538.54, "LAK, whole hole": 538.37}}, "change_from_the_perfect_film_eV": {"edge": {"r²SCAN, whole hole": -0.41, "r²SCAN, half a hole": -0.47, "LAK, whole hole": -0.51}, "mean energy": {"r²SCAN, whole hole": -0.15, "r²SCAN, half a hole": -0.24, "LAK, whole hole": -0.17}}, "run_times": ["r²SCAN ground state, with core levels and field gradients, in VASP, 2 runs (179 to 180 atoms): 663 to 664 s each on 16 vCPUs (AMD EPYC).", "r²SCAN single point with a core hole, and its absorption at that density, in VASP, 2 runs (179 to 180 atoms): 1,562 to 1,830 s each on 16 vCPUs (AMD EPYC).", "r²SCAN single point with half a core hole, and its absorption at that density, in VASP, 2 runs (179 to 180 atoms): 3,011 to 3,017 s each on 16 vCPUs (AMD EPYC).", "LAK single point with a core hole, and its absorption at that density, in VASP, 2 runs (179 to 180 atoms): 2,350 to 3,192 s each on 16 vCPUs (AMD EPYC, Intel Xeon).", "LAK ground state, with core levels and field gradients, in VASP, 2 runs (179 to 180 atoms): 903 to 920 s each on 16 vCPUs (AMD EPYC)."]}